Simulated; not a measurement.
{"formula": "Ca2Sn3O8", "space_group": "C2/m", "property": "electric field gradients and quadrupole couplings", "method": {"name": "r²SCAN", "program": "dft", "known_error": "In our tests on 74 crystals, 83 quadrupole couplings of various elements lay typically 10% from the measured ones, and within 25% four times in five, though small ones can be far off."}, "notes": ["The gradients are for atoms at rest. Vzz is the tensor's principal value of largest size. A coupling is the size of eQVzz/h, for the isotope's tabulated quadrupole moment Q (Stone, IAEA, INDC(NDS)-0833, 2021). A site's number counts its element's sites in the structure's order.", "Spin–orbit coupling is left out, which can move the gradients at and beside Sn. In our tests it moved some heavy elements' by next to nothing, and Bi's in Bi₂Se₃ by over half.", "The remaining notes are on the crystal's structure and ground state.", "The gap in r²SCAN is typically 20 to 30% too narrow, by our tests."], "caution": "Some of these results are doubtful; see the notes after them.", "values": {"sites": {"Ca": {"Vzz_1e21_V_per_m2": -1.98, "asymmetry": 0.05, "isotope": "43Ca", "quadrupole_coupling_size_MHz": 1.96, "highest_NQR_line_MHz": 0.419}, "Sn1": {"Vzz_1e21_V_per_m2": 8.29, "asymmetry": 0.78}, "Sn2": {"Vzz_1e21_V_per_m2": 6.8, "asymmetry": 0.17}, "O1": {"Vzz_1e21_V_per_m2": -4.6, "asymmetry": 0.28, "Vzz_axis": "at 70° to its shortest bond (to Sn)", "isotope": "17O", "quadrupole_coupling_size_MHz": 2.85, "highest_NQR_line_MHz": 0.842}, "O2": {"Vzz_1e21_V_per_m2": -7.38, "asymmetry": 0.86, "Vzz_axis": "at 88° to its shortest bond (to Sn)", "isotope": "17O", "quadrupole_coupling_size_MHz": 4.57, "highest_NQR_line_MHz": 1.24}, "O3": {"Vzz_1e21_V_per_m2": -6.65, "asymmetry": 0.7, "Vzz_axis": "at 89° to its shortest bond (to Sn)", "isotope": "17O", "quadrupole_coupling_size_MHz": 4.12, "highest_NQR_line_MHz": 1.14}}}, "structure": {"cell": {"a": 11.363, "b": 6.35, "c": 5.335, "beta": 110.64}, "sites": [["Ca", "4i", 0.2803, 0, 0.8452], ["Sn", "2a", 0, 0, 0], ["Sn", "4h", 0, 0.2619, 0.5], ["O", "4i", 0.1013, 0, 0.4138], ["O", "4i", 0.3919, 0, 0.5581], ["O", "8j", 0.1089, 0.2206, 0.8974]], "relaxed_in": "r²SCAN", "starting_structure": "a calculated one from the Materials Project"}, "ground_state": {"method": "r²SCAN", "program": "dft", "energy_above_hull_meV_per_atom": 17, "magnetic_order": "none"}, "notes_on_the_results": {"notes": ["By Löwdin's projections, O1's p orbital along the axis of Vzz holds 1.77 electrons, and the two across it 1.65 each on average; O2's p orbital along the axis of Vzz holds 1.83 electrons, and the two across it 1.63 each on average; O3's p orbital along the axis of Vzz holds 1.81 electrons, and the two across it 1.64 each on average. These counts move charge from anions to cations, so they compare only between sites with like neighbours, and to about 0.03 electron. They can explain a change of tens of percent in a gradient, but no smaller one.", "Where the asymmetry is near 1, Vzz's sign and axis say little."]}, "run_times": {"this_property": ["r²SCAN single point with electric field gradients (13 atoms, 216 k-points): 8 s on 4 vCPUs (AMD EPYC).", "r²SCAN single point (13 atoms, 216 k-points): 14 s on 4 vCPUs (AMD EPYC).", "Together these used 88 vCPU-seconds."]}}